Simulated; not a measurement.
{"formula": "GaGeAsSe", "space_group": "P3m1", "property": "phonon spectrum", "method": {"name": "harmonic phonons by finite displacements in r²SCAN+rVV10", "program": "Our DFT code for the forces and phonopy 4.13 for the dynamical matrices, with our own scripts for the force constants, their interpolation and the sums", "known_error": "In our tests of r²SCAN on insulators without moments, the highest optical frequency at Γ, without any longitudinal shift, was typically 1.3% from the measured one (91 crystals) and the entropy at 298 K 1.2% (62), with nine in ten within about 6 and 4%, but one soft polar mode was 30% too low. Those tests had phonopy's usual interpolation, and not this one, which hasn't been tested against measurement. It's least sure for the softest sound waves, which it can make too stiff or too soft, and so for the displacements, above all in layers, chains or molecules."}, "notes": ["The force constants are from frozen waves at 4 distinct wavevectors, on a superlattice that is at least 7 Å across.", "The LO–TO splitting is from Born charges and ε∞ found by perturbation theory in our DFT code with r²SCAN.", "The optical frequencies at Γ are without the shift of the longitudinal modes.", "The sums over the modes are given whether or not the crystal survives to each temperature, and leave out anharmonicity and thermal expansion.", "An instability between the calculated wavevectors could be missed, as could a weak one to a uniform strain.", "The Debye temperature is that of a Debye spectrum with the same mean frequency, and can lie far from the usual one, which rests on the sound waves."], "caution": "Some of these results are doubtful; see the notes after them.", "structure": {"cell": {"a": 3.777, "c": 7.911}, "sites": [["Ga", "1a", 0, 0, 0], ["Ge", "1a", 0, 0, 0.3064], ["As", "1b", "1/3", "2/3", 0.4479], ["Se", "1c", "2/3", "1/3", 0.857]], "relaxed_in": "r²SCAN+rVV10", "starting_structure": "a calculated one from the Alexandria database"}, "values": {"has_imaginary_modes": false, "highest_frequency_cm-1": 318, "optical_frequencies_at_gamma_cm-1": [59, 59, 136, 211, 211, 250, 263, 263, 317], "highest_longitudinal_frequency_at_gamma_cm-1": 318, "frequencies_at_zone_boundary_cm-1": {"A": [20, 20, 32, 58, 58, 131, 211, 211, 255, 263, 263, 318], "L": [57, 68, 87, 94, 139, 173, 207, 230, 239, 249, 249, 310], "M": [65, 72, 81, 92, 135, 173, 207, 227, 239, 249, 250, 310]}, "dispersion_cm-1": {"(ζ, 0, 0)": {"ζ = 0": [0, 0, 0, 59, 59, 136, 211, 226, 250, 263, 270, 317], "ζ = 1/8*": [21, 30, 54, 66, 83, 133, 211, 230, 245, 261, 269, 315], "ζ = 1/4*": [41, 54, 78, 85, 119, 137, 209, 229, 239, 256, 265, 312], "ζ = 3/8*": [60, 68, 82, 88, 136, 160, 207, 225, 239, 251, 257, 310], "ζ = 1/2": [65, 72, 81, 92, 135, 173, 207, 227, 239, 249, 250, 310]}, "(ζ, ζ, 0)": {"ζ = 0": [0, 0, 0, 59, 59, 136, 211, 226, 250, 263, 270, 317], "ζ = 1/6*": [42, 71, 83, 94, 119, 140, 211, 229, 236, 256, 262, 310], "ζ = 1/4*": [55, 74, 95, 121, 133, 157, 217, 226, 230, 248, 252, 307], "ζ = 1/3*": [61, 68, 94, 141, 143, 160, 221, 221, 226, 239, 252, 306], "ζ = 1/2": [65, 72, 81, 92, 135, 173, 207, 227, 239, 249, 250, 310]}, "(0, 0, ζ)": {"ζ = 0": [0, 0, 0, 59, 59, 137, 211, 211, 254, 263, 263, 318], "ζ = 1/8*": [7, 7, 12, 59, 59, 136, 211, 211, 254, 263, 263, 318], "ζ = 1/4*": [14, 14, 22, 59, 59, 134, 211, 211, 254, 263, 263, 318], "ζ = 3/8*": [18, 18, 29, 58, 58, 132, 211, 211, 255, 263, 263, 318], "ζ = 1/2": [20, 20, 32, 58, 58, 131, 211, 211, 255, 263, 263, 318]}}, "density_of_states": {"bin_width_cm-1": 20, "percent_of_modes": [0, 3, 7, 11, 10, 3, 9, 3, 3, 0, 8, 15, 14, 4, 0, 8]}, "mean_frequency_cm-1": 172, "mean_frequency_by_element_cm-1": {"Ga": 175, "Ge": 192, "As": 169, "Se": 151}, "debye_temperature_of_the_mean_frequency_K": 330, "widest_gap_cm-1": 36, "branch_groups": [{"branches": 6, "range_cm-1": [0, 173], "kinetic_energy_percent": {"Se": 30, "As": 28, "Ge": 21, "Ga": 21}}, {"branches": 5, "range_cm-1": [207, 270], "kinetic_energy_percent": {"Ga": 29, "Ge": 25, "As": 23, "Se": 23}}, {"branches": 1, "range_cm-1": [306, 318], "kinetic_energy_percent": {"Ge": 51, "Ga": 31, "As": 14}}], "zero_point_energy_meV_per_atom": 32.0, "vibrational_free_energy_meV_per_atom": {"50 K": 31, "100 K": 27, "200 K": 7, "298 K": -24, "600 K": -161, "1000 K": -402}, "vibrational_entropy_J_per_K_mol_atoms": {"50 K": 4.6, "100 K": 12.5, "200 K": 25.5, "298 K": 34.5, "600 K": 51.3, "1000 K": 63.9}, "isochoric_heat_capacity_J_per_K_mol_atoms": {"50 K": 7.7, "100 K": 15.3, "200 K": 21.5, "298 K": 23.3, "600 K": 24.5, "1000 K": 24.8}, "isochoric_specific_heat_at_298_K_J_per_g_K": 0.314, "mean_on_site_force_constant_N_per_m": {"Ga": 155, "Ge": 197, "As": 157, "Se": 129}, "rms_displacement_along_one_axis_at_298_K_Å": {"Ga": 0.113, "Ge": 0.108, "As": 0.108, "Se": 0.11}, "rms_displacement_along_one_axis_at_0_K_Å": {"Ga": 0.045, "Ge": 0.043, "As": 0.044, "Se": 0.044}, "rms_displacement_by_axis_at_298_K_Å": {"Ga": {"c": 0.13, "perpendicular to c": 0.103}, "Ge": {"c": 0.128, "perpendicular to c": 0.097}, "As": {"c": 0.121, "perpendicular to c": 0.101}, "Se": {"c": 0.132, "perpendicular to c": 0.098}}}, "ground_state": {"method": "r²SCAN+rVV10", "program": "our DFT code", "energy_above_hull_meV_per_atom": 29, "magnetic_order": "none"}, "repeats": [{"of": "harmonic phonons", "report": ["VASP repeated the harmonic phonons with r²SCAN+rVV10, on our DFT code's structure, at all its wavevectors. The Born charges and ε∞ are our DFT code's.", "Stability of the harmonic phonons in r²SCAN+rVV10: no mode is imaginary at the wavevectors that were calculated. A weak instability to a uniform strain can be missed.", "At Γ the optical modes are at 59 (×2), 137, 212 (×2), 251, 265 (×2) and 318 cm⁻¹. That is without the field of a longitudinal wave, with which the highest is 319 cm⁻¹. No mode elsewhere is higher.", "On the zone's boundary, where a wave doubles the cell, the lowest mode at each point is 20 cm⁻¹ at A, 56 cm⁻¹ at L and 65 cm⁻¹ at M. The softest has 26% of its kinetic energy on Se, 25% on As, 25% on Ge and 24% on Ga, and moves the atoms mostly perpendicular to c.", "For this check both codes moved the atoms by about 0.025 Å, and not the first run's 0.003, so our test by energy that the electrons kept their state is looser. VASP's energy at rest isn't tested, since the codes' energies can't be compared.", "VASP repeated the forces on our DFT code's structure."], "run_times": {"this_calculation": ["Our DFT code, r²SCAN+rVV10 single point, 28 runs: from 8 s (4 atoms, 576 k-points) to 18 s (8 atoms, 288 k-points) on 16 vCPUs (AMD EPYC), summing to 6.1 min.", "phonopy, phonon spectrum and thermal properties from given force constants (4 atoms): 2 s on 4 vCPUs (AMD EPYC)."]}}], "notes_on_the_results": {"notes": ["For the interpolation, each force constant, apart from the dipoles' part, which is summed by Ewald's method, is shared among its pair's periodic images, with weights that fall as the seventh power of their distance, and the shares are then adjusted to meet Born and Huang's conditions of rotational invariance and zero stress. That leaves the modes at the superlattice's own wavevectors as they were calculated.", "The zone's boundary is listed only where a wave doubles the cell. The softest mode there has 26% of its kinetic energy on Se, 25% on As, 25% on Ge and 24% on Ga, and moves the atoms mostly perpendicular to c.", "The displacements are rough, since they rest on long waves that slide layers, chains or molecules past one another.", "The dispersion's lines are in the reciprocal axes of the conventional cell, and run from Γ up to the wave that doubles the primitive cell. A point with * is interpolated, which is least sure for the lowest branches, and can make a real mode imaginary, or an imaginary one real. At ζ = 0 the longitudinal modes have their shift for that direction. On a superlattice under 10 Å across, a low mode with * can be off by half or more, as one was in our test of HfVGe.", "The remaining notes are on the crystal's structure and ground state.", "At its size, the gap in r²SCAN+rVV10 is typically 20 to 40% too narrow, by our tests, and can be under half the real one."]}, "run_times": {"this_property": ["Our DFT code, r²SCAN+rVV10 single point (4 atoms, 576 k-points): 8 s on 4 vCPUs (AMD EPYC).", "Our DFT code, r²SCAN+rVV10 single point, 28 runs: from 9 s (4 atoms, 576 k-points) to 19 s (8 atoms, 288 k-points) on 16 vCPUs, summing to 6.4 min.", "Our DFT code, r²SCAN DFPT permittivity and Born charges with their ground state (4 atoms, 243 k-points, 576-point k-mesh for the density and further k-points of its own for the field's response): 51 s on 4 vCPUs (AMD EPYC).", "phonopy, phonon spectrum and thermal properties from given force constants (4 atoms): 2 s on 4 vCPUs (AMD EPYC).", "phonopy, phonon spectrum and thermal properties from given force constants (4 atoms): 4 s on 1 vCPU (Intel Xeon).", "phonopy, phonon density of states from given force constants (4 atoms): 2 s on 1 vCPU (Intel Xeon).", "phonopy, phonon dispersion from given force constants (4 atoms): 1 s on 1 vCPU (Intel Xeon).", "Together these used 1.8 vCPU-hours."]}}